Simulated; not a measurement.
{"reaction": "[Sb(C₂H₃O₂)(OH)₂(H₂O)] + C₂H₄O₂ ⇌ [Sb(C₂H₃O₂)₂(OH)(H₂O)] + H₂O", "what": "Exchange of hydroxide, oxide or water for C₂H₄O₂, to give Sb(III) with 2 × acetate, at a net charge of 0", "ligand": {"name": "acetate", "as_a_neutral_molecule": "C₂H₄O₂", "SMILES_without_its_movable_protons,_and_with_its_donors_numbered": "[O-:1]C(C)=[O:2]"}, "about": "An equilibrium in water at 25 °C and infinite dilution, of the sort that decides what wet etches, cleans and polishes dissolve and keep in solution. A complex here has one central atom, and is given in its lowest form found, with whatever number of bound waters that has. Ions and ligands are crossed to fill series, so many of these species would really precipitate, polymerise or react further, or form too slowly to be seen, and none of that is considered.", "series": ["Exchange of hydroxide, oxide or water for C₂H₄O₂, to give M(III) with 2 × acetate, at a net charge of 0", "Exchange of hydroxide, oxide or water for L, with a charge of 0, to give Sb(III) with 2 × L, at a net charge of 0", "Exchange of hydroxide, oxide or water for C₂H₄O₂, to give Sb(III) with n × acetate, at a net charge of 0", "Exchange of hydroxide, oxide or water for C₂H₄O₂, to give Sb(III) with 2 × acetate, at a net charge of q"], "method": {"solvent": "There are two models of the water, both inside a continuum. The fuller one gives each solute 12 explicit outer waters, beyond any that are bound to its centre. The other has no outer waters. The continuum has no hydrogen bonds, and hydrates small or highly charged ions too weakly, so without outer waters a reaction that neutralises charge is often too favourable by many powers of ten.", "structures": "The learned potential OrbMol-v2, with a cheap continuum and corrections from DFT, searched the number of bound waters, the donors, the protons' places, the shape and the conformation. The lowest forms were then relaxed in B3LYP-D4 by PySCF, in C-PCM water with SMD's radii, with def2-SVP on H to F, def2-TZVP on heavier atoms (less the main groups' f functions), and diffuse functions on N, chalcogens and halogens. They were ranked by their free energy in ωB97M-V, the main method, less 8 kJ/mol for each bound water, which is our estimate of its gain from outer waters. The lowest was given outer waters, as were any close second and any likely form with one or two more bound waters, which may last only among outer ones. The lowest of those was then taken, by that method and the potential's vibrations, or by DFT's own where those were in doubt. It's used in every method. The model with no outer waters uses the form from which that cluster was begun, which needn't be its own lowest. Except under its clusters, a species is described below as it is with no outer waters.", "outer_waters": "The learned potential searched about 250 arrangements of the outer waters on that form, and B3LYP-D4 relaxed the whole of the likeliest cluster in which the solute keeps its protons and ligands. Its vibrations are from one-sided differences of DFT's forces, less the potential's estimate of their anharmonic error. A solute X has the chemical potential of X(H₂O)₁₂, less that of (H₂O)₁₂ at a twelfth of the liquid's concentration. One minimum so stands for the liquid's many arrangements. Bound waters may come off as it relaxes, which leaves more than 12 outer ones, and those further ones are subtracted at water's own chemical potential. The solute's conformation isn't searched again among the waters, so it may keep an inner hydrogen bond that they would really open. A free ligand, or an ion with only water's ligands, usually has the mean of two or three independent searches. Any CCSD(T) value with outer waters is ωB97M-V's, plus what CCSD(T) changes in the reaction without them, in which each proton is for this counted as H₃O⁺ less H₂O. There is none if a species has another form among the waters.", "free_energies": "All methods share the terms for nuclear motion: a rigid rotor with B3LYP-D4's unscaled harmonic vibrations, from differences of its forces, with Grimme's free-rotor entropy for modes under about 100 cm⁻¹. Small imaginary wavenumbers, which waters' nearly free turns often give, count as real. The terms include the spin's multiplicity and the symmetry number, which for a complex and its clusters is that of its donors on the nearest ideal polyhedron, halved if it's chiral and its ligand isn't. A linear complex has the whole molecule's, if that is larger. Other forms, conformers and orbital degeneracy aren't counted. Solutes are at 1 mol/L, and water is the pure liquid.", "energies": "Final energies are single points by PySCF, in the def2-TZVPD basis with density fitting, in SMD's continuum of water at 25 °C, with SMD18's radii for Br and I and at least 2 Å for each metal. Elements past Kr have def2's scalar-relativistic core potentials, and there is no other relativity, no spin–orbit coupling and no counterpoise correction. The second continuum is C-PCM, with 1.2 times the van der Waals radii (1.32 Å for H, and at least 2.4 Å for metals) and no surface tensions. The values in a vacuum are on the same structures. There most ions with two or more negative charges don't bind their last electrons, which only the basis holds in. CCSD(T) is a composite estimate of its basis limit in a vacuum, with ωB97M-V's solvation energy added: Hartree–Fock in quadruple zeta, MP2's correlation extrapolated from triple and quadruple zeta (both by PySCF), and Psi4's DLPNO-CCSD(T) less its local MP2 in triple zeta, with its normal cut-offs, but for a tight one on pairs and looser ones on triples. The bases are jun-cc-pV(n+d)Z for H, B to F and Al to Cl, cc-pwCVnZ for the d block, and aug-cc-pwCVnZ less its highest diffuse shell for the heavier p block, with core potentials from Cu on. The d block's outer cores and the heavier p block's d shells are correlated, and other cores are frozen. On 14 small reactions of ours, the local approximation was 0.014 eV (0.6% of their mean size) from canonical CCSD(T) on average, and at most 0.04 eV (3%), and bound every complex a little too weakly.", "water": "With outer waters, a water molecule's chemical potential is the step from (H₂O)₁₂ to (H₂O)₁₃, by the means of about 16 searches of each. Without them, it's that of one molecule in the continuum, at 55.34 mol/L.", "properties": "Charges, spins and Wiberg's bond orders are of ωB97M-V's orbitals in SMD, in intrinsic atomic orbitals that are built on the free atoms' Hartree–Fock orbitals. The frontier levels are that calculation's too, where the lowest empty one is often a diffuse state, and the dipole is about the centre of mass.", "tests": "Of 464 species that were searched again with twice the starts, 13 came out over 14 kJ/mol lower with outer waters, which is 2.5 powers of ten in a constant, and 13 as much higher. The largest fall was 25 kJ/mol. Of 925 searches of outer waters on ions that had several, 1 ended over 25 kJ/mol above their middle one, or the lower of two. Such a stray is left out, but wouldn't be noticed in a complex with a ligand, which nearly always has only one. In 189 reactions with no outer waters, ωB97M-V/def2-QZVPPD was 2.9 kJ/mol from the main method on average (4.2% of their free energies' mean size). In 189 reactions with no outer waters, ωB97M-V by Psi4 was 0.9 kJ/mol from the main method on average (1.3% of their free energies' mean size).", "runs": "The runs below include those on rival forms, whose warnings needn't apply to the forms that are used."}, "results": [{"model": "with 12 outer waters", "equation": "[Sb(C₂H₃O₂)(OH)₂(H₂O)] + C₂H₄O₂ ⇌ [Sb(C₂H₃O₂)₂(OH)(H₂O)] + H₂O", "known_error": "We found too few measured constants of this sort to check it. As a rough guide, this is the check of our binding constants. Against 553 binding constants that were measured, or follow from measured constants, ωB97M-V's values with 12 outer waters were 2.5 powers of ten off on average (50% of their mean size), with a mean error of +1.8.", "scatter": "Independent searches of one solute's outer waters scatter by about 6 kJ/mol, which here is a standard deviation of about 1.5 in the value.", "log₁₀ K of exchange": {"ωB97M-V": 0.2, "PBE0-D3(BJ)": -0.6, "r²SCAN-D4": -0.6}, "agreement": "The 3 methods differ in sign, and span 0.8. They share the structures and the model of the water, whose errors aren't in that spread."}, {"model": "with no outer waters", "equation": "[Sb(C₂H₃O₂)(OH)₂(H₂O)] + C₂H₄O₂ ⇌ [Sb(C₂H₃O₂)₂(OH)(H₂O)] + H₂O", "known_error": "We found too few measured constants of this sort to check it. As a rough guide, this is the check of our binding constants. Against 553 binding constants that were measured, or follow from measured constants, ωB97M-V's values with no outer waters were 9.3 powers of ten off on average (185% of their mean size), with a mean error of +9.3.", "log₁₀ K of exchange": {"ωB97M-V": -2.0, "PBE0-D3(BJ)": -1.5, "r²SCAN-D4": -1.5, "LC-ωPBE-D3(BJ)": -2.1, "CCSD(T)": -2.3}, "agreement": "The 5 methods agree in sign, and span 0.8, or 40% of ωB97M-V's value. They share the structures and the model of the water, whose errors aren't in that spread.", "in_another_continuum": {"ωB97M-V in C-PCM": -2.4}}], "free_energy's_parts_kJ_per_mol": {"ωB97M-V energy in a vacuum": -33.2, "ωB97M-V SMD solvation": 22.4, "B3LYP-D4 nuclear motion, with spin and symmetry": 21.9, "total with no outer waters": 11.1, "ωB97M-V change to the model with outer waters": -12.2, "total with 12 outer waters": -1.1}, "species": [{"species": "[Sb(C₂H₃O₂)(OH)₂(H₂O)]", "spin": "singlet", "coordination_number": 4, "shape": "seesaw", "opposite_each_other": ["H₂O and carboxyl O of C₂H₃O₂"], "bonds_to_the_centre": [{"donor": "carboxyl O of C₂H₃O₂", "B3LYP-D4_lengths_Å": [2.149], "ωB97M-V_bond_orders": [0.47]}, {"donor": "OH", "B3LYP-D4_lengths_Å": [2.006, 2.015], "ωB97M-V_bond_orders": [0.72, 0.71]}, {"donor": "H₂O", "B3LYP-D4_lengths_Å": [2.635], "ωB97M-V_bond_orders": [0.15]}], "ωB97M-V_charges_e": {"Sb": 1.62, "C₂H₃O₂": -0.64, "OH, on average": -0.54, "H₂O": 0.09}, "most_positive_proton": {"on": "O", "ωB97M-V_charge_e": 0.425, "B3LYP-D4_bond_length_Å": 0.971}, "ωB97M-V_levels_eV": {"highest filled": -9.76, "lowest empty": 0.794}, "ωB97M-V_dipole_D": 8.35, "ωB97M-V_SMD_solvation_energy_kJ_per_mol": -121.3, "CCSD_T1_diagnostic": 0.016, "B3LYP-D4_zero_point_energy_kJ_per_mol": 260.0, "symmetry_number": 1, "searched": {"relaxations by the learned potential": 528, "constitutions ranked by DFT": 32, "forms that DFT began to relax": 16}, "other_forms": [{"form": "[Sb(C₂H₃O₂)(OH)₂]", "spin": "singlet", "shape": "trigonal pyramidal", "donors": {"carboxyl O of C₂H₃O₂": 1, "OH": 2}, "free_energy_above_it_with_no_outer_waters_kJ_per_mol": {"ωB97M-V": -7.5, "PBE0-D3(BJ)": -8.2, "r²SCAN-D4": -6.0, "LC-ωPBE-D3(BJ)": -9.8}}, {"form": "[Sb(C₂H₄O₂)(OH)₃]", "spin": "singlet", "shape": "seesaw", "donors": {"carboxyl O of C₂H₄O₂": 1, "OH": 3}, "the_ligands'_movable_protons_are_on": {"carboxyl O": 1}, "free_energy_above_it_with_no_outer_waters_kJ_per_mol": {"ωB97M-V": 5.5, "PBE0-D3(BJ)": 2.2, "r²SCAN-D4": 2.6, "LC-ωPBE-D3(BJ)": 4.0}}], "forms_compared_with_outer_waters": {"about": "Each is from its own search, and as DFT left it. Their free energies are by ωB97M-V and the learned potential's vibrations, and are unsure by about 10 kJ/mol. ", "forms": [{"form": "[Sb(C₂H₃O₂)(OH)₂(H₂O)]", "spin": "singlet", "shape": "square pyramidal", "donors": {"carboxyl O of C₂H₃O₂": 2, "OH": 2, "H₂O": 1}, "free_energy_kJ_per_mol": 0}, {"form": "[Sb(C₂H₃O₂)(OH)₂]", "spin": "singlet", "shape": "trigonal pyramidal", "donors": {"carboxyl O of C₂H₃O₂": 1, "OH": 2}, "free_energy_kJ_per_mol": 10}, {"form": "[Sb(C₂H₃O₂)(OH)₂(H₂O)₂]", "spin": "singlet", "shape": "square pyramidal", "donors": {"carboxyl O of C₂H₃O₂": 1, "OH": 2, "H₂O": 2}, "free_energy_kJ_per_mol": 13}]}, "its_clusters_with_outer_waters": [{"its_form_in_this_cluster": {"form": "[Sb(C₂H₃O₂)(OH)₂(H₂O)]", "spin": "singlet", "shape": "square pyramidal", "donors": {"carboxyl O of C₂H₃O₂": 2, "OH": 2, "H₂O": 1}}, "hydrogen_bonds_given_to_the_outer_waters": 3, "hydrogen_bonds_taken_from_them": 6, "ωB97M-V_charge_on_them_e": -0.15, "B3LYP-D4_bonds_to_the_centre_Å": {"carboxyl O of C₂H₃O₂": [2.21, 2.9], "OH": [2.005, 2.012], "H₂O": [2.531]}, "ωB97M-V_chemical_potential_less_that_with_no_outer_waters_kJ_per_mol": 8.9}]}, {"species": "C₂H₄O₂", "spin": "singlet", "the_ligands'_movable_protons_are_on": {"carboxyl O": 1}, "most_positive_proton": {"on": "O", "ωB97M-V_charge_e": 0.427, "B3LYP-D4_bond_length_Å": 0.976}, "ωB97M-V_most_negative_donor's_charge_e": -0.61, "ωB97M-V_levels_eV": {"highest filled": -10.77, "lowest empty": 0.988}, "ωB97M-V_dipole_D": 2.73, "ωB97M-V_SMD_solvation_energy_kJ_per_mol": -27.4, "CCSD_T1_diagnostic": 0.0145, "B3LYP-D4_zero_point_energy_kJ_per_mol": 159.4, "symmetry_number": 1, "searched": {"relaxations by the learned potential": 132, "constitutions ranked by DFT": 1, "forms that DFT began to relax": 3}, "its_clusters_with_outer_waters": [{"hydrogen_bonds_given_to_the_outer_waters": 1, "hydrogen_bonds_taken_from_them": 2, "ωB97M-V_charge_on_them_e": 0.03, "ωB97M-V_chemical_potential_less_that_with_no_outer_waters_kJ_per_mol": 9.3}, {"hydrogen_bonds_given_to_the_outer_waters": 1, "hydrogen_bonds_taken_from_them": 3, "ωB97M-V_charge_on_them_e": -0.03, "ωB97M-V_chemical_potential_less_that_with_no_outer_waters_kJ_per_mol": 13.1}, {"hydrogen_bonds_given_to_the_outer_waters": 1, "hydrogen_bonds_taken_from_them": 2, "ωB97M-V_charge_on_them_e": 0.03, "ωB97M-V_chemical_potential_less_that_with_no_outer_waters_kJ_per_mol": 9.5}]}, {"species": "[Sb(C₂H₃O₂)₂(OH)(H₂O)]", "spin": "singlet", "coordination_number": 4, "shape": "seesaw", "opposite_each_other": ["H₂O and carboxyl O of C₂H₃O₂"], "bonds_to_the_centre": [{"donor": "carboxyl O of C₂H₃O₂", "B3LYP-D4_lengths_Å": [2.104, 2.131], "ωB97M-V_bond_orders": [0.54, 0.49]}, {"donor": "OH", "B3LYP-D4_lengths_Å": [1.995], "ωB97M-V_bond_orders": [0.75]}, {"donor": "H₂O", "B3LYP-D4_lengths_Å": [2.569], "ωB97M-V_bond_orders": [0.19]}], "ωB97M-V_charges_e": {"Sb": 1.65, "C₂H₃O₂, on average": -0.59, "OH": -0.52, "H₂O": 0.06}, "most_positive_proton": {"on": "O", "ωB97M-V_charge_e": 0.421, "B3LYP-D4_bond_length_Å": 0.971}, "ωB97M-V_levels_eV": {"highest filled": -9.901, "lowest empty": 0.624}, "ωB97M-V_dipole_D": 4.14, "ωB97M-V_SMD_solvation_energy_kJ_per_mol": -95.4, "CCSD_T1_diagnostic": 0.0163, "B3LYP-D4_zero_point_energy_kJ_per_mol": 362.6, "symmetry_number": 0.5, "searched": {"relaxations by the learned potential": 220, "constitutions ranked by DFT": 18, "forms that DFT began to relax": 9}, "other_forms": [{"form": "[Sb(C₂H₃O₂)₂(OH)]", "spin": "singlet", "shape": "seesaw", "donors": {"carboxyl O of C₂H₃O₂": 3, "OH": 1}, "free_energy_above_it_with_no_outer_waters_kJ_per_mol": {"ωB97M-V": -17.8, "PBE0-D3(BJ)": -16.0, "r²SCAN-D4": -14.9, "LC-ωPBE-D3(BJ)": -20.4}}], "B3LYP-D4_harmonic_wavenumbers_cm⁻¹": "14 38 47 58 66 75 84 100 112 165 172 177 185 210 257 270 282 368 494 511 524 565 611 616 663 685 794 871 951 952 1013 1017 1046 1049 1300 1315 1372 1382 1408 1408 1420 1422 1570 1643 1647 3048 3049 3131 3131 3172 3172 3426 3772 3792", "B3LYP-D4_atoms_Å": "Sb 0.000 0.000 0.000; O 2.544 1.799 -1.335; C 1.978 2.359 -0.390; C 2.471 3.654 0.197; O 0.898 1.893 0.192; H 3.344 4.024 -0.352; H 1.661 4.400 0.168; H 2.731 3.494 1.255; O 1.138 -0.105 2.756; C -0.024 0.286 2.915; C -0.626 0.555 4.268; O -0.826 0.499 1.900; H -0.993 1.592 4.305; H -1.495 -0.105 4.415; H 0.110 0.387 5.063; O -1.720 0.798 -0.621; O 0.598 0.306 -2.480; H -1.791 0.739 -1.588; H 1.445 0.786 -2.316; H 0.850 -0.559 -2.844", "forms_compared_with_outer_waters": {"about": "Each is from its own search, and as DFT left it. Their free energies are by ωB97M-V and the learned potential's vibrations, and are unsure by about 10 kJ/mol. ", "forms": [{"form": "[Sb(C₂H₃O₂)₂(OH)(H₂O)]", "spin": "singlet", "shape": "seesaw", "donors": {"carboxyl O of C₂H₃O₂": 2, "OH": 1, "H₂O": 1}, "free_energy_kJ_per_mol": 0}, {"form": "[Sb(C₂H₃O₂)₂(OH)]", "spin": "singlet", "shape": "square pyramidal", "donors": {"carboxyl O of C₂H₃O₂": 4, "OH": 1}, "free_energy_kJ_per_mol": 2}, {"form": "[Sb(C₂H₃O₂)₂(OH)(H₂O)₂]", "spin": "singlet", "shape": "square pyramidal", "donors": {"carboxyl O of C₂H₃O₂": 2, "OH": 1, "H₂O": 2}, "free_energy_kJ_per_mol": 7}]}, "its_clusters_with_outer_waters": [{"hydrogen_bonds_given_to_the_outer_waters": 3, "hydrogen_bonds_taken_from_them": 5, "ωB97M-V_charge_on_them_e": -0.06, "B3LYP-D4_bonds_to_the_centre_Å": {"carboxyl O of C₂H₃O₂": [2.107, 2.188], "OH": [2.002], "H₂O": [2.404]}, "ωB97M-V_chemical_potential_less_that_with_no_outer_waters_kJ_per_mol": -1.7}], "the_first_cluster's_B3LYP-D4_atoms_Å": "Sb 0.000 0.000 0.000; O 2.565 1.804 -0.145; C 1.571 2.540 -0.057; C 1.665 4.038 -0.120; O 0.362 2.074 0.080; H 2.709 4.367 -0.067; H 1.220 4.373 -1.071; H 1.077 4.484 0.695; O 1.008 0.334 2.746; C -0.211 0.493 2.894; C -0.844 0.777 4.230; O -1.032 0.445 1.877; H -1.169 1.830 4.243; H -1.740 0.154 4.367; H -0.128 0.608 5.044; O -1.847 0.316 -0.705; O 0.583 0.464 -2.286; H -1.903 0.161 -1.686; H 1.348 -0.115 -2.578; H -0.189 0.302 -2.878; O -2.674 2.925 -0.709; H -1.901 3.511 -0.711; H -2.294 2.010 -0.690; O -1.897 0.172 -3.413; H -2.574 0.891 -3.470; H -2.329 -0.649 -3.758; O -3.124 -2.092 -4.329; H -4.066 -2.000 -4.030; H -2.789 -2.874 -3.865; O -3.810 2.156 -3.186; H -3.411 2.587 -2.399; H -4.532 1.609 -2.799; O 2.744 -0.983 -2.831; H 3.058 -1.040 -1.898; H 3.360 -0.337 -3.254; O -5.712 -1.687 -3.556; H -5.737 -0.919 -2.932; H -6.099 -2.426 -3.062; O -4.326 -0.122 0.342; H -3.413 -0.100 -0.035; H -4.288 0.613 0.989; O 3.520 -0.828 -0.153; H 3.138 0.069 -0.044; H 2.975 -1.396 0.413; O -3.379 2.065 1.932; H -3.230 2.557 1.099; H -2.578 1.503 1.998; O -5.671 0.504 -1.918; H -5.236 0.302 -1.044; H -6.536 0.884 -1.703; O 4.757 2.518 -1.663; H 5.557 2.301 -1.162; H 4.010 2.308 -1.056; O 4.469 0.912 -3.872; H 4.587 1.518 -3.098; H 4.057 1.459 -4.558"}], "run_times": ["a search by a learned potential (OrbMol-v2, with a cheap continuum), with single points by B3LYP-D4 in C-PCM water in PySCF, 3 runs (3 to 15 atoms): 18 to 204 s each on 8 vCPUs (AMD EPYC).", "relaxation of the likeliest forms by B3LYP-D4 in C-PCM water, in PySCF, 4 runs (15 to 20 atoms): 133 to 790 s each on 8 vCPUs (AMD EPYC, Intel Xeon).", "a search by a learned potential (OrbMol-v2, with a cheap continuum), with single points and forces by B3LYP-D4 in C-PCM water in PySCF, 2 runs (18 atoms): 271 to 359 s each on 8 vCPUs (AMD EPYC).", "relaxation of the likeliest forms by B3LYP-D4 in C-PCM water, in PySCF, 2 runs (3 to 8 atoms): 17 to 38 s each on 4 vCPUs (AMD EPYC).", "vibrations by B3LYP-D4 in C-PCM water, in PySCF, 3 runs (3 to 12 atoms): 5 to 281 s each on 4 vCPUs (AMD EPYC).", "def2-TZVPD single points in PySCF, in four functionals in SMD water, and in ωB97M-V also in C-PCM and a vacuum, 16 runs (3 to 20 atoms): 11 to 792 s each on 4 vCPUs (AMD EPYC, Intel Xeon).", "vibrations by B3LYP-D4 in C-PCM water, in PySCF, 4 runs (15 to 20 atoms): 155 to 423 s each on 16 vCPUs (AMD EPYC).", "a search for forms with more bound waters by a learned potential (OrbMol-v2, with a cheap continuum), with single points by B3LYP-D4 in C-PCM water in PySCF, 2 runs (18 to 23 atoms): 54 to 66 s each on 8 vCPUs (AMD EPYC, Intel Xeon).", "a search of outer waters by a learned potential (OrbMol-v2, with a cheap continuum), 9 runs (44 to 59 atoms): 511 to 1,398 s each on 32 vCPUs (AMD EPYC, Intel Xeon).", "relaxation with outer waters by B3LYP-D4 in C-PCM water, in PySCF, 9 runs (44 to 59 atoms): 288 to 2,210 s each on 16 vCPUs (AMD EPYC, Intel Xeon).", "def2-TZVPD single points in PySCF, in three functionals in SMD water, 2 runs (48 to 51 atoms): 942 to 1,016 s each on 16 vCPUs (AMD EPYC, Intel Xeon).", "def2-TZVPD single points in PySCF, in three functionals in SMD water, 4 runs (53 to 59 atoms): 618 to 1,137 s each on 32 vCPUs (AMD EPYC, Intel Xeon).", "vibrations with outer waters by B3LYP-D4 in C-PCM water, in PySCF, 8 runs (44 to 56 atoms): 1,165 to 2,053 s each on 32 vCPUs (AMD EPYC, Intel Xeon).", "def2-TZVPD single points in PySCF, in three functionals in SMD water, 3 runs (44 atoms): 1,020 to 1,484 s each on 8 vCPUs (AMD EPYC, Intel Xeon).", "a search by a learned potential (OrbMol-v2, with a cheap continuum), with single points and forces by B3LYP-D4 in C-PCM water in PySCF (23 atoms): 502 s on 16 vCPUs (AMD EPYC)."]}